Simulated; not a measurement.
{"formula": "Ba6Sr", "space_group": "R-3m", "property": "orbital make-up of the electronic states", "method": {"name": "r²SCAN, with Löwdin's projections of the states", "program": "our DFT code", "known_error": "In our tests on 61 crystals, our DFT code and VASP agreed within 0.05 eV on a centre and 1 point on a share nine times in ten, but another choice of orbitals often changes a share by 10 to 60% of itself, and typically moves a centre by 0.1 eV, or by 0.3 for an early metal's d and 0.7 for a metal's p."}, "notes": ["Our DFT code projects the states on free atoms' orbitals, made orthogonal by Löwdin's method, and our own script averages over energy, so counts and shares are approximate."], "caution": "Some of these results are doubtful; see the notes after them.", "structure": {"cell": {"a": 7.122, "c": 30.893}, "sites": [["Ba", "6c", 0, 0, 0.1419], ["Ba", "6c", 0, 0, 0.2867], ["Ba", "6c", 0, 0, 0.4268], ["Sr", "3a", 0, 0, 0]], "relaxed_in": "r²SCAN", "starting_structure": "a calculated one from the Alexandria database"}, "values": {"filled_shells": null, "shares_at_the_fermi_level_percent": null}, "ground_state": {"method": "r²SCAN", "program": "our DFT code", "energy_above_hull_meV_per_atom": 7, "magnetic_order": "antiferromagnetic"}, "notes_on_the_results": {"notes": ["A run for this analysis departs from the ground state's: a moment differs by 0.16 μB. So one of the two isn't converged, or they are in different states. For that reason its figures, which follow, don't count as the crystal's values. Filled states per atom, of the shells that this analysis covers, with their centre, and in brackets their mean energies around the 10% and the 90% mark: Ba 5p, 6.0 electrons at −14.70 eV (−14.87 to −14.56). Energies are from the Fermi level, and states are counted down to −17 eV. A shell may have gaps between its marks, and a little weight in a distant band can pull either one far out.", "A run for this analysis departs from the ground state's: a moment differs by 0.16 μB. So one of the two isn't converged, or they are in different states. For that reason its figures, which follow, don't count as the crystal's values. States at the Fermi level, per eV and per atom of each element: Ba 5d 0.982 and Sr 4d 0.774. So the states there are 78% Ba 5d, 10% Sr 4d and 12% in other orbitals. The d shells of Ba and Sr are wide enough to take in part of their neighbours' states, so their shares can be too high. All the states, of both spins, per eV and atom: 1.078 at the Fermi level. Below it they average 1.616 over 0.3 eV and 1.092 over 1.5 eV, and above it 1.167 and 2.140. Within 1.5 eV of the Fermi level, and averaged over about 0.1 eV, that density is highest (3.39) at +0.80 eV, and stays above half of that from +0.43 to +1.43 eV. It is lowest (0.36) at the lower end of that range.", "The remaining notes are on the crystal's structure and ground state.", "DFT often gives a metal weak moments that the real one lacks, so this one's may not be real.", "In its magnetic order, a distortion strains the crystal by up to 1.9% and shifts atoms by up to 0.06 Å, which is averaged out in the structure that is given."]}, "run_times": {"this_property": ["Our DFT code, r²SCAN single point with density of states, 6 runs (14 atoms, 600-point k-mesh for the density of states, spin-polarised): from 14 min (108 k-points) to 17 min (320 k-points) on 16 vCPUs (AMD EPYC), summing to 93 min.", "Our DFT code, r²SCAN single point with density of states, 2 runs (14 atoms, 320 k-points, 600-point k-mesh for the density of states, spin-polarised): 9.0 to 10 min each on 32 vCPUs (AMD EPYC).", "Together these used 35 vCPU-hours.", "Of these, the runs added for the analysis of the shells (methods run: r²SCAN) used 18 vCPU-hours.", "Of these, the runs added for the analysis of the Fermi level (methods run: r²SCAN) used 18 vCPU-hours.", "A calculation may also rest on runs that weren't added for it."]}}